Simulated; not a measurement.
{"formula": "Mg3Ga2S6", "space_group": "R3", "property": "orbital make-up of the electronic states", "method": {"name": "r²SCAN, with Löwdin's projections of the states", "program": "our DFT code", "known_error": "In our tests on 61 crystals, our DFT code and VASP agreed within 0.05 eV on a centre and 1 point on a share nine times in ten, but another choice of orbitals often changes a share by 10 to 60% of itself, and typically moves a centre by 0.1 eV, or by 0.3 for an early metal's d and 0.7 for a metal's p."}, "notes": ["Our DFT code projects the states on free atoms' orbitals, made orthogonal by Löwdin's method, and our own script averages over energy, so counts and shares are approximate.", "A shell's centre is the mean energy of the middle 80% of its filled states, over all its element's atoms, and its marks are the means around their 10% and 90% points. Its count includes its share of the bonds, so a formally empty shell has one too.", "Energies are from the valence-band top, and states are counted down to −17 eV. A shell may have gaps between its marks, so its centre is a mean and needn't be a level. Weight in a distant band can pull a mark far out, and the centre too.", "The shares of the highest filled and the lowest empty state are means over any states that are degenerate with them. Those within 0.3 eV can differ, since a flatter band nearby can outweigh that state.", "The rest of the states lies in shells that aren't named, such as most elements' outer s, or in no orbital, as between the atoms. Most metals' empty p shells aren't projected on, so their neighbours' counts and shares take in part of that weight.", "The remaining notes are on the crystal's structure and ground state.", "The gap in r²SCAN is typically 20 to 30% too narrow, by our tests."], "structure": {"cell": {"a": 6.847, "c": 18.776}, "sites": [["Mg", "9b", 0.0048, 0.3163, 0], ["Ga", "3a", 0, 0, 0.1697], ["Ga", "3a", 0, 0, 0.5062], ["S", "3a", 0, 0, 0.2916], ["S", "3a", 0, 0, 0.6289], ["S", "3a", 0, 0, 0.9505], ["S", "9b", 0.0366, 0.3352, 0.1314]], "relaxed_in": "r²SCAN", "starting_structure": "a calculated one, made by putting other elements into a structure from the Materials Project or the Crystallography Open Database and relaxing it with the learned potential PET-OMat"}, "values": {"filled_shells": {"Ga 4s": {"electrons_per_atom": 0.9, "centre_eV": -7.67, "lower_mark_eV": -13.2, "upper_mark_eV": -4.9}, "Ga 4p": {"electrons_per_atom": 1.7, "centre_eV": null, "lower_mark_eV": null, "upper_mark_eV": -2.0}, "S 3p": {"electrons_per_atom": 5.0, "centre_eV": -2.14, "lower_mark_eV": -4.4, "upper_mark_eV": -0.7}}, "shares_within_0.3_eV_of_the_valence_band_top_percent": {"S 3p": 95, "Ga 4p": 1, "the rest": 4}, "shares_within_0.3_eV_of_the_conduction_band_bottom_percent": {"Ga 4s": 41, "S 3p": 29, "Ga 4p": 4, "the rest": 26}, "shares_of_the_highest_filled_state_percent": {"S 3p": 95, "Ga 4p": 1, "the rest": 4}, "shares_of_the_lowest_empty_state_percent": {"Ga 4s": 41, "S 3p": 26, "Ga 4p": 3, "the rest": 30}}, "ground_state": {"method": "r²SCAN", "program": "our DFT code", "energy_above_hull_meV_per_atom": 54, "magnetic_order": "none"}, "notes_on_the_results": {"notes": ["Part of Ga 4p lies far down, among the s bands, which pull its lower mark down to −12.4 eV, and can pull its centre too, which comes out at −6.13 eV, so neither is given as a value."]}, "run_times": {"this_property": ["Our DFT code, r²SCAN single point with density of states (11 atoms, 5×5×5 k-mesh, 10×10×10 k-mesh for the density of states): 28 s on 16 vCPUs (AMD EPYC)."]}}